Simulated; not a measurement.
{"formula": "Ca3In2O6", "space_group": "Pmc2_1", "property": "infrared spectrum", "method": {"name": "r²SCAN, from the harmonic vibrations at Γ and the Born charges", "program": "dft", "known_error": "In our tests of r²SCAN on 200 measured infrared and Raman lines of 41 crystals, half of the frequencies were within 1.6% and nine in ten within 7%, soft ones worst, but no intensity was compared with a measurement."}, "notes": ["By symmetry, the optical modes are 22A2, seen in Raman spectra alone; and 43A1 + 21B1 + 43B2, seen in both Raman and infrared spectra.", "Only a few kinds of bond are examined in naming a mode's motion, so it may also stretch others.", "The lines are at their harmonic, transverse frequencies. Stability away from Γ wasn't calculated. Intensities are areas, averaged over directions and for a mole of the formula as it's written. A relative one has the largest as 100, and is null where symmetry forbids the line. Brackets give the direction of the field that is absorbed. Only the main shares of the kinetic energy are given.", "The remaining notes are on the crystal's structure and ground state.", "The gap in r²SCAN is typically 20 to 30% too narrow, by our tests."], "caution": "Some of these results are doubtful; see the notes after them.", "structure": {"cell": {"a": 3.22, "b": 10.916, "c": 16.593}, "sites": [["Ca", "2a", 0, 0.1092, 0.0013], ["Ca", "2a", 0, 0.1312, 0.3954], ["Ca", "2a", 0, 0.3714, 0.6928], ["Ca", "2b", 0.5, 0.1533, 0.1881], ["Ca", "2b", 0.5, 0.3405, 0.903], ["Ca", "2b", 0.5, 0.3868, 0.5], ["In", "2a", 0, 0.0972, 0.7735], ["In", "2a", 0, 0.3824, 0.088], ["In", "2a", 0, 0.4002, 0.3122], ["In", "2b", 0.5, 0.1261, 0.5937], ["O", "2a", 0, 0.0018, 0.1404], ["O", "2a", 0, 0.1995, 0.8792], ["O", "2a", 0, 0.2543, 0.5589], ["O", "2a", 0, 0.2952, 0.2063], ["O", "2a", 0, 0.4684, 0.9656], ["O", "2b", 0.5, 0.0396, 0.4799], ["O", "2b", 0.5, 0.033, 0.3018], ["O", "2b", 0.5, 0.2075, 0.7137], ["O", "2b", 0.5, 0.25, 0.0509], ["O", "2b", 0.5, 0.2954, 0.3728], ["O", "2b", 0.5, 0.4691, 0.7919], ["O", "2b", 0.5, 0.4896, 0.6198]], "relaxed_in": "r²SCAN", "starting_structure": "a calculated one from the Materials Project"}, "values": {"infrared_active_lines": 107, "strongest_line_cm-1": 324, "its_intensity_km_per_mol": 795, "total_intensity_km_per_mol": 7482, "highest_polar_longitudinal_frequency_cm-1": 621, "lines": [{"frequency_cm-1": 43, "symmetry": "A2", "relative_intensity": null, "raman_active": true, "kinetic_energy": "In 62%, Ca 20%, O 18%"}, {"frequency_cm-1": 57, "symmetry": "A1 (∥ c)", "relative_intensity": 5, "raman_active": true, "kinetic_energy": "In 52%, O 25%, Ca 23%"}, {"frequency_cm-1": 59, "symmetry": "A2", "relative_intensity": null, "raman_active": true, "kinetic_energy": "In 76%, O 17%"}, {"frequency_cm-1": 66, "symmetry": "B1 (∥ a)", "relative_intensity": 0, "raman_active": true, "kinetic_energy": "In 84%"}, {"frequency_cm-1": 73, "symmetry": "B2 (∥ b)", "relative_intensity": 0, "raman_active": true, "kinetic_energy": "In 73%, O 16%"}, {"frequency_cm-1": 76, "symmetry": "A1 (∥ c)", "relative_intensity": 0, "raman_active": true, "kinetic_energy": "In 54%, Ca 27%, O 19%"}, {"frequency_cm-1": 80, "symmetry": "A2", "relative_intensity": null, "raman_active": true, "kinetic_energy": "In 77%"}, {"frequency_cm-1": 85, "symmetry": "B1 (∥ a)", "relative_intensity": 0, "raman_active": true, "kinetic_energy": "In 84%"}, {"frequency_cm-1": 88, "symmetry": "A1 (∥ c)", "relative_intensity": 0, "raman_active": true, "kinetic_energy": "In 66%, Ca 17%, O 16%"}, {"frequency_cm-1": 98, "symmetry": "B2 (∥ b)", "relative_intensity": 2, "raman_active": true, "kinetic_energy": "In 71%, O 21%"}, {"frequency_cm-1": 100, "symmetry": "A2", "relative_intensity": null, "raman_active": true, "kinetic_energy": "In 76%, Ca 16%"}, {"frequency_cm-1": 101, "symmetry": "B1 (∥ a)", "relative_intensity": 0, "raman_active": true, "kinetic_energy": "In 83%"}, {"frequency_cm-1": 108, "symmetry": "A1 (∥ c)", "relative_intensity": 0, "raman_active": true, "kinetic_energy": "In 58%, Ca 29%"}, {"frequency_cm-1": 113, "symmetry": "A1 (∥ c)", "relative_intensity": 0, "raman_active": true, "kinetic_energy": "In 63%, Ca 25%"}, {"frequency_cm-1": 114, "symmetry": "B2 (∥ b)", "relative_intensity": 0, "raman_active": true, "kinetic_energy": "In 66%, Ca 23%"}, {"frequency_cm-1": 118, "symmetry": "B1 (∥ a)", "relative_intensity": 0, "raman_active": true, "kinetic_energy": "Ca 77%"}, {"frequency_cm-1": 120, "symmetry": "A2", "relative_intensity": null, "raman_active": true, "kinetic_energy": "Ca 74%, In 16%"}, {"frequency_cm-1": 120, "symmetry": "B2 (∥ b)", "relative_intensity": 0, "raman_active": true, "kinetic_energy": "In 64%, Ca 23%"}, {"frequency_cm-1": 125, "symmetry": "B2 (∥ b)", "relative_intensity": 0, "raman_active": true, "kinetic_energy": "In 59%, Ca 27%"}, {"frequency_cm-1": 128, "symmetry": "B2 (∥ b)", "relative_intensity": 0, "raman_active": true, "kinetic_energy": "Ca 47%, In 36%, O 17%"}, {"frequency_cm-1": 128, "symmetry": "A2", "relative_intensity": null, "raman_active": true, "kinetic_energy": "Ca 78%"}, {"frequency_cm-1": 128, "symmetry": "A1 (∥ c)", "relative_intensity": 0, "raman_active": true, "kinetic_energy": "Ca 42%, In 41%, O 16%"}, {"frequency_cm-1": 131, "symmetry": "B1 (∥ a)", "relative_intensity": 1, "raman_active": true, "kinetic_energy": "Ca 70%, In 25%"}, {"frequency_cm-1": 134, "symmetry": "A1 (∥ c)", "relative_intensity": 0, "raman_active": true, "kinetic_energy": "Ca 46%, In 36%, O 18%"}, {"frequency_cm-1": 137, "symmetry": "B2 (∥ b)", "relative_intensity": 0, "raman_active": true, "kinetic_energy": "In 53%, Ca 31%, O 16%"}, {"frequency_cm-1": 140, "symmetry": "B1 (∥ a)", "relative_intensity": 3, "raman_active": true, "kinetic_energy": "Ca 77%, O 19%"}, {"frequency_cm-1": 141, "symmetry": "A2", "relative_intensity": null, "raman_active": true, "kinetic_energy": "Ca 63%, In 23%"}, {"frequency_cm-1": 143, "symmetry": "A2", "relative_intensity": null, "raman_active": true, "kinetic_energy": "Ca 70%, O 18%"}, {"frequency_cm-1": 144, "symmetry": "B2 (∥ b)", "relative_intensity": 0, "raman_active": true, "kinetic_energy": "Ca 48%, In 40%"}, {"frequency_cm-1": 145, "symmetry": "B1 (∥ a)", "relative_intensity": 1, "raman_active": true, "kinetic_energy": "Ca 76%"}, {"frequency_cm-1": 159, "symmetry": "B1 (∥ a)", "relative_intensity": 0, "raman_active": true, "kinetic_energy": "Ca 83%"}, {"frequency_cm-1": 161, "symmetry": "A2", "relative_intensity": null, "raman_active": true, "kinetic_energy": "Ca 87%"}, {"frequency_cm-1": 162, "symmetry": "A1 (∥ c)", "relative_intensity": 17, "raman_active": true, "kinetic_energy": "In 64%, O 20%, Ca 16%"}, {"frequency_cm-1": 163, "symmetry": "B2 (∥ b)", "relative_intensity": 0, "raman_active": true, "kinetic_energy": "Ca 77%"}, {"frequency_cm-1": 166, "symmetry": "A1 (∥ c)", "relative_intensity": 8, "raman_active": true, "kinetic_energy": "Ca 43%, In 33%, O 24%"}, {"frequency_cm-1": 172, "symmetry": "B1 (∥ a)", "relative_intensity": 0, "raman_active": true, "kinetic_energy": "Ca 86%"}, {"frequency_cm-1": 172, "symmetry": "A1 (∥ c)", "relative_intensity": 2, "raman_active": true, "kinetic_energy": "Ca 51%, In 32%, O 17%"}, {"frequency_cm-1": 172, "symmetry": "A2", "relative_intensity": null, "raman_active": true, "kinetic_energy": "Ca 87%"}, {"frequency_cm-1": 175, "symmetry": "B2 (∥ b)", "relative_intensity": 0, "raman_active": true, "kinetic_energy": "Ca 53%, In 28%, O 18%"}, {"frequency_cm-1": 181, "symmetry": "B2 (∥ b)", "relative_intensity": 0, "raman_active": true, "kinetic_energy": "Ca 50%, O 29%, In 21%"}, {"frequency_cm-1": 208, "symmetry": "B2 (∥ b)", "relative_intensity": 0, "raman_active": true, "kinetic_energy": "Ca 69%, O 23%"}, {"frequency_cm-1": 208, "symmetry": "A1 (∥ c)", "relative_intensity": 3, "raman_active": true, "kinetic_energy": "Ca 62%, O 20%, In 18%"}, {"frequency_cm-1": 213, "symmetry": "A1 (∥ c)", "relative_intensity": 3, "raman_active": true, "kinetic_energy": "Ca 48%, In 30%, O 22%"}, {"frequency_cm-1": 214, "symmetry": "B2 (∥ b)", "relative_intensity": 2, "raman_active": true, "kinetic_energy": "Ca 43%, O 34%, In 22%"}, {"frequency_cm-1": 225, "symmetry": "A1 (∥ c)", "relative_intensity": 11, "raman_active": true, "kinetic_energy": "Ca 60%, O 24%, In 15%"}, {"frequency_cm-1": 230, "symmetry": "B2 (∥ b)", "relative_intensity": 0, "raman_active": true, "kinetic_energy": "Ca 52%, O 33%, In 15%"}, {"frequency_cm-1": 233, "symmetry": "A1 (∥ c)", "relative_intensity": 0, "raman_active": true, "kinetic_energy": "Ca 63%, O 21%, In 16%"}, {"frequency_cm-1": 238, "symmetry": "A1 (∥ c)", "relative_intensity": 34, "raman_active": true, "kinetic_energy": "O 49%, Ca 35%, In 15%"}, {"frequency_cm-1": 242, "symmetry": "A1 (∥ c)", "relative_intensity": 8, "raman_active": true, "kinetic_energy": "Ca 51%, O 42%"}, {"frequency_cm-1": 245, "symmetry": "B1 (∥ a)", "relative_intensity": 2, "raman_active": true, "kinetic_energy": "O 97%", "motion": "stretches In–O"}, {"frequency_cm-1": 246, "symmetry": "A2", "relative_intensity": null, "raman_active": true, "kinetic_energy": "O 97%", "motion": "stretches In–O"}, {"frequency_cm-1": 253, "symmetry": "B2 (∥ b)", "relative_intensity": 3, "raman_active": true, "kinetic_energy": "Ca 55%, O 24%, In 20%"}, {"frequency_cm-1": 257, "symmetry": "A1 (∥ c)", "relative_intensity": 6, "raman_active": true, "kinetic_energy": "Ca 75%, O 18%"}, {"frequency_cm-1": 260, "symmetry": "B2 (∥ b)", "relative_intensity": 5, "raman_active": true, "kinetic_energy": "Ca 69%, O 18%"}, {"frequency_cm-1": 263, "symmetry": "B2 (∥ b)", "relative_intensity": 63, "raman_active": true, "kinetic_energy": "Ca 51%, O 46%"}, {"frequency_cm-1": 267, "symmetry": "A1 (∥ c)", "relative_intensity": 14, "raman_active": true, "kinetic_energy": "Ca 73%, O 18%"}, {"frequency_cm-1": 281, "symmetry": "B2 (∥ b)", "relative_intensity": 5, "raman_active": true, "kinetic_energy": "Ca 63%, O 22%, In 16%"}, {"frequency_cm-1": 282, "symmetry": "B1 (∥ a)", "relative_intensity": 2, "raman_active": true, "kinetic_energy": "O 95%", "motion": "stretches In–O"}, {"frequency_cm-1": 282, "symmetry": "A2", "relative_intensity": null, "raman_active": true, "kinetic_energy": "O 95%", "motion": "stretches In–O"}, {"frequency_cm-1": 292, "symmetry": "A1 (∥ c)", "relative_intensity": 9, "raman_active": true, "kinetic_energy": "O 51%, Ca 45%"}, {"frequency_cm-1": 295, "symmetry": "B2 (∥ b)", "relative_intensity": 20, "raman_active": true, "kinetic_energy": "O 76%, Ca 15%"}, {"frequency_cm-1": 299, "symmetry": "A1 (∥ c)", "relative_intensity": 4, "raman_active": true, "kinetic_energy": "O 52%, Ca 40%"}, {"frequency_cm-1": 304, "symmetry": "A2", "relative_intensity": null, "raman_active": true, "kinetic_energy": "O 88%", "motion": "stretches In–O"}, {"frequency_cm-1": 304, "symmetry": "B1 (∥ a)", "relative_intensity": 89, "raman_active": true, "kinetic_energy": "O 88%", "motion": "stretches In–O"}, {"frequency_cm-1": 306, "symmetry": "A1 (∥ c)", "relative_intensity": 1, "raman_active": true, "kinetic_energy": "O 49%, Ca 34%, In 17%"}, {"frequency_cm-1": 307, "symmetry": "B2 (∥ b)", "relative_intensity": 3, "raman_active": true, "kinetic_energy": "Ca 59%, O 35%"}, {"frequency_cm-1": 310, "symmetry": "B2 (∥ b)", "relative_intensity": 2, "raman_active": true, "kinetic_energy": "Ca 61%, O 29%"}, {"frequency_cm-1": 312, "symmetry": "A1 (∥ c)", "relative_intensity": 3, "raman_active": true, "kinetic_energy": "O 50%, Ca 45%"}, {"frequency_cm-1": 318, "symmetry": "A2", "relative_intensity": null, "raman_active": true, "kinetic_energy": "O 89%", "motion": "stretches In–O"}, {"frequency_cm-1": 320, "symmetry": "B1 (∥ a)", "relative_intensity": 39, "raman_active": true, "kinetic_energy": "O 89%", "motion": "stretches In–O"}, {"frequency_cm-1": 324, "symmetry": "B1 (∥ a)", "relative_intensity": 100, "raman_active": true, "kinetic_energy": "O 88%", "motion": "stretches In–O"}, {"frequency_cm-1": 326, "symmetry": "A2", "relative_intensity": null, "raman_active": true, "kinetic_energy": "O 89%", "motion": "stretches In–O"}, {"frequency_cm-1": 330, "symmetry": "B2 (∥ b)", "relative_intensity": 23, "raman_active": true, "kinetic_energy": "O 50%, Ca 30%, In 20%"}, {"frequency_cm-1": 332, "symmetry": "A2", "relative_intensity": null, "raman_active": true, "kinetic_energy": "O 89%"}, {"frequency_cm-1": 332, "symmetry": "A1 (∥ c)", "relative_intensity": 16, "raman_active": true, "kinetic_energy": "O 73%, Ca 19%"}, {"frequency_cm-1": 333, "symmetry": "B1 (∥ a)", "relative_intensity": 12, "raman_active": true, "kinetic_energy": "O 87%"}, {"frequency_cm-1": 337, "symmetry": "B2 (∥ b)", "relative_intensity": 7, "raman_active": true, "kinetic_energy": "O 76%, Ca 20%"}, {"frequency_cm-1": 338, "symmetry": "B1 (∥ a)", "relative_intensity": 60, "raman_active": true, "kinetic_energy": "O 87%", "motion": "stretches In–O"}, {"frequency_cm-1": 339, "symmetry": "A2", "relative_intensity": null, "raman_active": true, "kinetic_energy": "O 79%, Ca 17%", "motion": "stretches In–O"}, {"frequency_cm-1": 342, "symmetry": "B2 (∥ b)", "relative_intensity": 12, "raman_active": true, "kinetic_energy": "O 74%, Ca 22%"}, {"frequency_cm-1": 343, "symmetry": "A1 (∥ c)", "relative_intensity": 51, "raman_active": true, "kinetic_energy": "O 52%, Ca 38%"}, {"frequency_cm-1": 345, "symmetry": "B1 (∥ a)", "relative_intensity": 23, "raman_active": true, "kinetic_energy": "O 88%"}, {"frequency_cm-1": 346, "symmetry": "A2", "relative_intensity": null, "raman_active": true, "kinetic_energy": "O 91%"}, {"frequency_cm-1": 349, "symmetry": "A1 (∥ c)", "relative_intensity": 18, "raman_active": true, "kinetic_energy": "O 75%", "motion": "stretches In–O"}, {"frequency_cm-1": 349, "symmetry": "B2 (∥ b)", "relative_intensity": 76, "raman_active": true, "kinetic_energy": "O 51%, Ca 37%"}, {"frequency_cm-1": 351, "symmetry": "A2", "relative_intensity": null, "raman_active": true, "kinetic_energy": "O 88%"}, {"frequency_cm-1": 352, "symmetry": "B1 (∥ a)", "relative_intensity": 0, "raman_active": true, "kinetic_energy": "O 87%", "motion": "stretches In–O"}, {"frequency_cm-1": 353, "symmetry": "A1 (∥ c)", "relative_intensity": 9, "raman_active": true, "kinetic_energy": "O 76%, Ca 18%"}, {"frequency_cm-1": 356, "symmetry": "A1 (∥ c)", "relative_intensity": 8, "raman_active": true, "kinetic_energy": "O 57%, Ca 38%"}, {"frequency_cm-1": 358, "symmetry": "B2 (∥ b)", "relative_intensity": 39, "raman_active": true, "kinetic_energy": "O 76%, Ca 21%"}, {"frequency_cm-1": 361, "symmetry": "B1 (∥ a)", "relative_intensity": 0, "raman_active": true, "kinetic_energy": "O 82%, Ca 18%"}, {"frequency_cm-1": 364, "symmetry": "A2", "relative_intensity": null, "raman_active": true, "kinetic_energy": "O 83%, Ca 16%"}, {"frequency_cm-1": 371, "symmetry": "A1 (∥ c)", "relative_intensity": 12, "raman_active": true, "kinetic_energy": "O 83%"}, {"frequency_cm-1": 374, "symmetry": "B2 (∥ b)", "relative_intensity": 18, "raman_active": true, "kinetic_energy": "O 88%"}, {"frequency_cm-1": 376, "symmetry": "A2", "relative_intensity": null, "raman_active": true, "kinetic_energy": "O 91%"}, {"frequency_cm-1": 377, "symmetry": "B1 (∥ a)", "relative_intensity": 0, "raman_active": true, "kinetic_energy": "O 92%"}, {"frequency_cm-1": 380, "symmetry": "A1 (∥ c)", "relative_intensity": 0, "raman_active": true, "kinetic_energy": "O 90%", "motion": "stretches In–O"}, {"frequency_cm-1": 381, "symmetry": "B2 (∥ b)", "relative_intensity": 0, "raman_active": true, "kinetic_energy": "O 86%", "motion": "stretches In–O"}, {"frequency_cm-1": 385, "symmetry": "B2 (∥ b)", "relative_intensity": 1, "raman_active": true, "kinetic_energy": "O 90%", "motion": "stretches In–O"}, {"frequency_cm-1": 389, "symmetry": "A2", "relative_intensity": null, "raman_active": true, "kinetic_energy": "O 94%", "motion": "stretches In–O"}, {"frequency_cm-1": 390, "symmetry": "B1 (∥ a)", "relative_intensity": 4, "raman_active": true, "kinetic_energy": "O 94%", "motion": "stretches In–O"}, {"frequency_cm-1": 393, "symmetry": "A1 (∥ c)", "relative_intensity": 1, "raman_active": true, "kinetic_energy": "O 87%", "motion": "stretches In–O"}, {"frequency_cm-1": 399, "symmetry": "A1 (∥ c)", "relative_intensity": 11, "raman_active": true, "kinetic_energy": "O 88%", "motion": "stretches In–O"}, {"frequency_cm-1": 399, "symmetry": "B2 (∥ b)", "relative_intensity": 3, "raman_active": true, "kinetic_energy": "O 84%"}, {"frequency_cm-1": 421, "symmetry": "B2 (∥ b)", "relative_intensity": 0, "raman_active": true, "kinetic_energy": "O 91%"}, {"frequency_cm-1": 432, "symmetry": "A1 (∥ c)", "relative_intensity": 0, "raman_active": true, "kinetic_energy": "O 94%", "motion": "stretches In–O"}, {"frequency_cm-1": 434, "symmetry": "B2 (∥ b)", "relative_intensity": 1, "raman_active": true, "kinetic_energy": "O 97%", "motion": "stretches In–O"}, {"frequency_cm-1": 437, "symmetry": "A1 (∥ c)", "relative_intensity": 9, "raman_active": true, "kinetic_energy": "O 96%", "motion": "stretches In–O"}, {"frequency_cm-1": 445, "symmetry": "B2 (∥ b)", "relative_intensity": 15, "raman_active": true, "kinetic_energy": "O 94%", "motion": "stretches In–O"}, {"frequency_cm-1": 452, "symmetry": "A1 (∥ c)", "relative_intensity": 12, "raman_active": true, "kinetic_energy": "O 93%", "motion": "stretches In–O"}, {"frequency_cm-1": 467, "symmetry": "B2 (∥ b)", "relative_intensity": 0, "raman_active": true, "kinetic_energy": "O 95%"}, {"frequency_cm-1": 482, "symmetry": "A1 (∥ c)", "relative_intensity": 1, "raman_active": true, "kinetic_energy": "O 92%"}, {"frequency_cm-1": 494, "symmetry": "A1 (∥ c)", "relative_intensity": 0, "raman_active": true, "kinetic_energy": "O 93%"}, {"frequency_cm-1": 495, "symmetry": "B2 (∥ b)", "relative_intensity": 0, "raman_active": true, "kinetic_energy": "O 94%"}, {"frequency_cm-1": 498, "symmetry": "A1 (∥ c)", "relative_intensity": 0, "raman_active": true, "kinetic_energy": "O 95%", "motion": "stretches In–O"}, {"frequency_cm-1": 504, "symmetry": "B2 (∥ b)", "relative_intensity": 0, "raman_active": true, "kinetic_energy": "O 94%", "motion": "stretches In–O"}, {"frequency_cm-1": 513, "symmetry": "B2 (∥ b)", "relative_intensity": 0, "raman_active": true, "kinetic_energy": "O 92%"}, {"frequency_cm-1": 520, "symmetry": "A1 (∥ c)", "relative_intensity": 0, "raman_active": true, "kinetic_energy": "O 92%", "motion": "stretches In–O"}, {"frequency_cm-1": 531, "symmetry": "A1 (∥ c)", "relative_intensity": 0, "raman_active": true, "kinetic_energy": "O 86%", "motion": "stretches In–O"}, {"frequency_cm-1": 533, "symmetry": "B2 (∥ b)", "relative_intensity": 0, "raman_active": true, "kinetic_energy": "O 85%", "motion": "stretches In–O"}, {"frequency_cm-1": 541, "symmetry": "B2 (∥ b)", "relative_intensity": 0, "raman_active": true, "kinetic_energy": "O 88%", "motion": "stretches In–O"}, {"frequency_cm-1": 541, "symmetry": "B2 (∥ b)", "relative_intensity": 0, "raman_active": true, "kinetic_energy": "O 87%", "motion": "stretches In–O"}, {"frequency_cm-1": 542, "symmetry": "A1 (∥ c)", "relative_intensity": 0, "raman_active": true, "kinetic_energy": "O 88%", "motion": "stretches In–O"}, {"frequency_cm-1": 554, "symmetry": "A1 (∥ c)", "relative_intensity": 5, "raman_active": true, "kinetic_energy": "O 93%", "motion": "stretches In–O"}, {"frequency_cm-1": 559, "symmetry": "B2 (∥ b)", "relative_intensity": 0, "raman_active": true, "kinetic_energy": "O 86%", "motion": "stretches In–O"}, {"frequency_cm-1": 588, "symmetry": "A1 (∥ c)", "relative_intensity": 1, "raman_active": true, "kinetic_energy": "O 92%", "motion": "stretches In–O"}, {"frequency_cm-1": 592, "symmetry": "B2 (∥ b)", "relative_intensity": 5, "raman_active": true, "kinetic_energy": "O 89%", "motion": "stretches In–O"}, {"frequency_cm-1": 600, "symmetry": "A1 (∥ c)", "relative_intensity": 6, "raman_active": true, "kinetic_energy": "O 89%", "motion": "stretches In–O"}, {"frequency_cm-1": 619, "symmetry": "B2 (∥ b)", "relative_intensity": 0, "raman_active": true, "kinetic_energy": "O 89%", "motion": "stretches In–O"}]}, "ground_state": {"method": "r²SCAN", "program": "dft", "energy_above_hull_meV_per_atom": 30, "magnetic_order": "none"}, "notes_on_the_results": {"notes": ["The second strongest line, at 304 cm⁻¹, is 89% as strong as the strongest, so a small error could make them change places.", "The Born charges, as means over directions and each element's atoms, are 2.42 for Ca, 3.15 for In and −2.26 for O. A line's dipole needn't follow from the mean Born charges, since their principal values run from 2.00 to 2.89 for Ca and from −2.73 to −1.81 for O."]}, "run_times": {"this_property": ["r²SCAN DFPT Γ-point phonons, permittivity and Born charges with their ground state (44 atoms, 28 k-points, further k-points of its own for the field's response): 5.3 min on 16 vCPUs (AMD EPYC)."]}}